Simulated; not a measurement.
{"formula": "SrAu2GaSn", "space_group": "P4/nmm", "property": "plasma frequency and Fermi velocity", "method": {"name": "r²SCAN", "program": "The DFT code and BoltzTraP2 26.3.1", "known_error": "In our tests on 28 metals, its plasma frequencies missed the measured ones by 13% in the median and were mostly too high, most of all in the magnets Fe and FeSn, at 1.7 and 2.6 times the measured."}, "notes": ["BoltzTraP2 interpolated the bands from 3915 irreducible k-points. The sums over the Fermi surface are at 300 K, without spin–orbit coupling. The plasma frequency is Drude's, unscreened. All electrons are taken to have one mean free path λ, which isn't calculated. Correlations that make electrons heavier are left out."], "values": {"plasma_frequency_eV": 5.24, "rms_fermi_velocity_1e5_m_per_s": 7.6, "resistivity_times_mean_free_path_1e-16_ohm_m2": 14.6, "lowest_plasma_frequency_eV": 2.88, "highest_plasma_frequency_eV": 6.08, "resistivity_times_mean_free_path_along_best_axis_1e-16_ohm_m2": 10.7, "resistivity_times_mean_free_path_along_worst_axis_1e-16_ohm_m2": 54.7}, "structure": {"origin_choice": 2, "cell": {"a": 4.631, "c": 10.816}, "sites": [["Sr", "2c", 0.25, 0.25, 0.2364], ["Au", "2a", 0.75, 0.25, 0], ["Au", "2c", 0.25, 0.25, 0.6547], ["Ga", "2c", 0.25, 0.25, 0.8878], ["Sn", "2b", 0.75, 0.25, 0.5]], "relaxed_in": "r²SCAN", "starting_structure": "a calculated one from the Open Quantum Materials Database"}, "ground_state": {"method": "r²SCAN", "program": "dft", "energy_above_hull_meV_per_atom": 0, "magnetic_order": "none"}, "notes_on_the_results": {"notes": ["The plasma frequency is 6.08 eV in the ab plane and 2.88 along c, with a root mean square of 5.24. On their own k-mesh, these sums have 0.42 states per eV and atom at the Fermi level.", "The resistivity times λ is 10.7 × 10⁻¹⁶ Ω m² in the ab plane and 54.7 along c, with a harmonic mean of 14.6."]}, "run_times": {"this_property": ["r²SCAN single point with band energies (10 atoms, 196 k-points, bands at 40 k-points): 23 s on 4 vCPUs (AMD EPYC).", "r²SCAN single point with band energies, 13 runs (10 atoms, 196 k-points): from 11 s (bands at 228 k-points) to 39 s (bands at 1,305 k-points) on 16 vCPUs (AMD EPYC), summing to 5.7 min.", "BoltzTraP2, band interpolation and Boltzmann transport, 5 runs (10 atoms, 6 bands): from 10 s (40 irreducible k-points) to 22 s (1,470 irreducible k-points) on 4 vCPUs (AMD EPYC), summing to 65 s.", "BoltzTraP2, band interpolation and Boltzmann transport (10 atoms, 6 bands, 3,915 irreducible k-points): 80 s on 32 vCPUs (AMD EPYC).", "Together these used 2.3 vCPU-hours."]}}